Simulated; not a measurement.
{"formula": "Ca3BiP", "space_group": "C2/c", "property": "effective masses", "method": {"name": "r²SCAN+rVV10 without spin–orbit coupling or phonons, as the bare bands' conductivity masses, averaged over each edge's carriers at 300 K", "program": "The DFT code and BoltzTraP2 26.3.1", "known_error": "Without spin–orbit coupling, masses in compounds of Tl, Pb, Bi, Po or At can be far off, and in our tests on two lead chalcogenides were about four times the measured ones or more."}, "notes": ["A carrier's mass is the harmonic mean over directions.", "The distance to the next band is the least at one k-point, among the states within 0.1 eV of the edge.", "Spin–orbit coupling on its heavy atoms can change the masses markedly.", "The remaining notes are on the crystal's structure and ground state.", "Without spin–orbit coupling, the gap in r²SCAN+rVV10 of a compound of Pb, Bi or Po can be far wider than the real one, as it is in PbTe and Bi₂Te₃.", "With spin–orbit coupling a gap in r²SCAN+rVV10 is usually too narrow, so it needn't be nearer the real one than the gap without."], "caution": "The crystal's structure or ground state is in some doubt; see the notes after the results.", "structure": {"cell": {"a": 13.306, "b": 7.585, "c": 13.103, "beta": 109.11}, "sites": [["Ca", "8f", 0.0771, 0.2338, 0.0764], ["Ca", "8f", 0.1493, 0.4703, 0.8309], ["Ca", "8f", 0.1596, 0.0326, 0.3642], ["Bi", "8f", 0.1328, 0.2096, 0.6295], ["P", "4c", 0.25, 0.25, 0], ["P", "4e", 0, 0.2682, 0.25]], "relaxed_in": "r²SCAN+rVV10", "starting_structure": "a calculated one from the Alexandria database"}, "values": {"electron_mass_mₑ": 0.21, "electron_masses_by_direction_mₑ": {"along b": 0.15, "at 2° from [101]": 0.2, "along [10−1]": 0.4}, "electron_density_of_states_mass_mₑ": 0.2, "effective_density_of_conduction_states_at_300_K_per_cm3": 2.3e+18, "conduction_bottom_at": "Γ", "distance_to_the_next_conduction_band_eV": 0.14, "hole_mass_mₑ": 0.79, "hole_masses_by_direction_mₑ": {"along [10−1]": 0.62, "along b": 0.67, "at 2° from [101]": 1.5}, "hole_density_of_states_mass_mₑ": 0.97, "effective_density_of_valence_states_at_300_K_per_cm3": 2.4e+19, "valence_top_at": "Γ", "distance_to_the_next_valence_band_eV": 0.0}, "ground_state": {"method": "r²SCAN+rVV10", "program": "dft", "energy_above_hull_meV_per_atom": 23, "magnetic_order": "none"}, "notes_on_the_results": {"notes": ["The remaining notes are on the crystal's structure and ground state.", "The crystal lies 23 meV per atom above another structure of this formula, one from OQMD in space group Pnma."]}, "run_times": {"this_property": ["r²SCAN+rVV10 single point with band energies, 6 runs (20 atoms, 18 k-points): from 11 s (bands at 32 k-points) to 47 s (bands at 320 k-points) on 16 vCPUs (Intel Xeon), summing to 3.2 min.", "BoltzTraP2, band interpolation and Boltzmann transport (20 atoms, 8 bands, 564 irreducible k-points): 20 s on 4 vCPUs (AMD EPYC).", "Together these used 52 vCPU-minutes."]}}